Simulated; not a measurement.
{"formula": "Sr2Ca(BO3)2", "space_group": "R-3m", "property": "refractive index and optical absorption", "method": {"name": "r²SCAN by independent particles, moved to HSE06's gap, without excitons, local fields, phonons or spin–orbit coupling", "program": "dft", "known_error": "In our tests on 54 crystals with direct gaps over 1.2 eV, it missed the refractive index measured below the gap by 3% on average, while Abbe numbers were about a quarter too high, and absorption near the edge was often only half the measured."}, "notes": ["The remaining notes are on the crystal's structure and ground state.", "The gap in r²SCAN is typically 20 to 30% too narrow, by our tests."], "caution": "The crystal's structure or ground state is in some doubt; see the notes after the results.", "structure": {"cell": {"a": 5.293, "c": 17.506}, "sites": [["Sr", "6c", 0, 0, 0.2103], ["Ca", "3a", 0, 0, 0], ["B", "6c", 0, 0, 0.4224], ["O", "18h", 0.1504, 0.8496, 0.5773]], "relaxed_in": "r²SCAN", "starting_structure": "a calculated one from the Open Quantum Materials Database"}, "values": {"refractive_index_at_long_wavelengths": 1.71, "electronic_permittivity": 2.92, "refractive_index_at_589_nm": 1.73, "refractive_index_at_589_nm_by_polarisation": {"across c": 1.75, "along c": 1.69}, "birefringence_at_long_wavelengths": 0.059, "birefringence_at_589_nm": 0.062, "abbe_number": 58, "onset_of_direct_absorption_at_1_per_μm_eV": 6.38, "onset_above_band_gap_eV": 1.16, "onset_of_direct_absorption_at_10_per_μm_eV": 7.48, "direct_absorption_at_589_nm_per_μm": 0, "efficiency_of_an_ideal_solar_cell_0.5_μm_thick_by_direct_absorption_percent": 0.0}, "ground_state": {"method": "r²SCAN", "program": "dft", "energy_above_hull_meV_per_atom": 30, "magnetic_order": "none"}, "notes_on_the_results": {"notes": ["Every transition is moved up by 1.04 eV, which makes the least direct gap 5.22 eV, as in HSE06. That is also its band gap.", "The transition across r²SCAN's least direct gap, at Γ, is forbidden or nearly so: its Kane energy 2|p|²/m is under 0.01 eV. The first transition at that point whose mean Kane energy is 1 eV or more lies 1.12 eV higher.", "Direct absorption that is under 1 per μm, but can still matter in a thick piece, begins at the least direct gap of 5.22 eV.", "Some polarisation reaches 1 per μm at 6.35 eV, and at 6.77 eV all of them do, a spread of 0.41 eV. By axis, it is first reached at 6.35 eV across c and 6.77 eV along c.", "Up to 12 eV, the mean ε₂, smoothed by 0.1 eV, has peaks of 5.1 at 9.7 eV and 3.2 at 11.5 eV.", "The onsets share the error of HSE06's gap. In our tests on crystals other than halides to which it gave 4 to 6 eV, HSE06 missed 14 measured band gaps by 0.4 eV on average, nearly always too narrow, and 28 edges of absorption by as much, either way.", "The remaining notes are on the crystal's structure and ground state.", "Another structure of this formula, one from OQMD in space group C2/m, lies 27 meV per atom below the crystal."]}, "run_times": {"this_property": ["HSE06 single point with band energies (11 atoms, 50 k-points, bands at 1 k-point): 7 s on 16 vCPUs (AMD EPYC).", "r²SCAN single point with independent-particle optics (11 atoms, 128 k-points, 83 bands, k·p interpolation between the k-points): 26 s on 4 vCPUs (AMD EPYC).", "r²SCAN single point with independent-particle optics (11 atoms, 128 k-points, 1 k-point for the optics, 34 empty bands): 7 s on 4 vCPUs (AMD EPYC).", "Together these used 4.1 vCPU-minutes."]}}